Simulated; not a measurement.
{"film": "amorphous In–Zn oxide (In:Zn = 1:1)", "defect": "one added H", "method": "Plane-wave PAW DFT in VASP 6.6.1, with the potentials In_d, Ga_d_GW, Zn, O and H, at 450 eV, in a periodic amorphous cell of about 72 metal atoms, made self-consistent at the one k-point (¼, ¼, ¼). Each run begins with a rough one in PBEsol, which in a charged cell gives a BRMIX warning, as it starts from neutral atoms. Every run is a single point at a structure that r²SCAN relaxed in our DFT code, in a cell that a learned potential had quenched. A defect's structure is a minimum from a search about one site. It needn't be the lowest there, nor its charge the stable one. The cell has one defect for about 100 O, and a uniform background cancels any charge. Its O are matched to the perfect film's by the least movement, which also names any vacant site, and a distance from the defect is from the nearest of that site and its H. r²SCAN and LAK are meta-GGAs, and HSE06 is a screened hybrid. A shift is a core electron's binding energy, as XPS sees it, less its element's mean in the perfect cell. An initial-state shift has no hole, and is that of the depth of r²SCAN's 1s level, for the metals too. A shift with the hole comes from the cost in total energy of taking an electron from one atom's O 1s, In 3d, Ga 2p or Zn 2p shell and out of the cell, while the valence electrons relax, without spin, and the atoms and the other core electrons are held. That cost less the 1s level's depth is set against its mean over eight O, or two atoms of that metal, drawn at random from the perfect cell, and the difference is added to the initial-state shift. A defect's cell is aligned with the perfect one on the levels of the half of the atoms that lie furthest from the defect. The atoms described are any hydroxyl's O, the nearest metal to any H on metal and, where electrons are trapped, the nearby metal or pair of metals whose spheres gain most s electrons in r²SCAN. Beside an H, those must also match the metals that hold the electrons in our DFT code. If that leaves no O or no metal, the most changed one is added, which is that within 4 Å whose 1s level the defect moves most, up or down. In, Ga and Zn count as bonded to O within 2.65, 2.35 and 2.5 Å, and to H within 2.45, 2.2 and 2.25, and H to O within 1.3.", "film's_making": "The film is modelled by 7 cubic, periodic and stoichiometric cells of 162 atoms, with no surface and no hydrogen of their own. A learned potential cooled each from a melt, at 10 K/ps from 1,900 to 700 K, at no pressure. 5 more of this film's cells were dropped for beginning to crystallise. r²SCAN relaxed the cells to zero pressure, though a cube keeps a shear stress of about 1 GPa, and aged them: it put a vacancy (neutral, and +2) or a proton at each O, or a hydride beside each metal atom, relaxed, undid that and relaxed again, and kept any form that was over 0.04 eV lower with no O–O or metal–metal bond. A wider search can still find lower ones. A sputtered or ALD film isn't made so, and its structure may differ.", "known_errors": "An initial-state shift can have the wrong sign beside a defect: in our first 450 or so defects, r²SCAN's hole added 0.4 to 1.0 eV at a hydroxyl, and took 0.3 to 1.0 eV from a metal with trapped electrons, 0.2 ± 0.1 from a hydride's metal and 0.1 ± 0.2 from an O beside a vacancy. Beside a charged defect that was alone, with no free carriers, the shifts would be roughly 0.2 eV higher for each positive charge and lower for each negative one, which can be 100% of them, and that isn't added. The few drawn atoms leave the zero of the shifts with a hole unsure by about 0.04 eV, or 8% of a shift of 0.5 eV. In five defects' cells, a cutoff of 600 eV or four k-points moved r²SCAN's shifts by at most 0.01 eV, or 2% of their mean size. Between gases, such shifts were within about 5% of those of PySCF with all electrons, though each metal had only two or three gases. No larger cell was tried, and no second code has repeated a film.", "lab_check": "Against hydroxyls' measured O 1s shifts in eight crystalline hydroxides and oxyhydroxides, r²SCAN's were 14% (0.16 eV) off on average, mostly too small, which passes our bar of 25%. LAK's and HSE06's were 12% off. In amorphous InGaZnO₄, ZnGa₂O₄ and ZnAl₂O₄, seven separations of O 1s from a metal's line, less the same in that metal's own oxide, were 92% (0.23 eV) off in r²SCAN, which misses that bar, though the sources themselves scatter by 0.1 to 0.3 eV. The shifts of metal–metal bonds in GaSe and InSe had the right sign and were 33% too small, but are too few for a test. No shift at a vacancy or a hydride was checked.", "series": "XPS shifts: added H atoms in amorphous In–Zn oxide (In:Zn = 1:1)", "cell": {"name": "cell 5, site 105", "atoms_with_no_defect": "In36 Zn36 O90", "side_Å": 12.79, "film's_density_g/cm³": 6.32}, "charge": "−1", "hydrogen_is": "H on metal", "atoms_within_4_Å_of_the_defect_or_described_below,_by_their_numbers_in_this_cell,_xyz_in_Å": "H 162: 0.00 0.00 0.00; Zn 69: -1.23 -0.42 0.99; Zn 61: -0.57 1.26 -0.91; O 106: 0.96 0.83 -2.09; O 105: -0.49 0.10 2.68; O 147: -2.57 1.02 0.67; O 76: -1.47 -1.46 -2.24; O 108: -2.31 -2.04 0.80; O 129: 1.57 -2.23 1.66; O 139: -0.38 3.23 -0.54; In 23: 3.01 0.39 -1.37; O 78: 2.34 -1.63 -1.76; O 146: -2.02 1.75 -2.25; Zn 54: 0.30 1.83 2.96; O 142: 3.53 0.31 0.65; In 9: 1.92 -3.04 -0.25; O 119: 1.67 2.75 1.76; Zn 48: 2.88 -0.96 2.11; Zn 40: -1.60 0.06 -3.39; Zn 62: -1.33 -3.65 0.42; In 1: 1.31 -0.76 -3.66; Zn 43: -3.55 1.46 -0.95", "about_this_form": ["This form came from a search for H on metal, which usually isn't the lowest at this charge: in r²SCAN a hydroxyl beside a metal–metal bond is often lower."], "atoms": [{"line": "O 1s of atom 76", "is": "the most changed O within 4 Å", "neighbours_(and_how_many_O_each_metal_has)": "Zn at 1.91 Å (4 O), Zn at 1.91 Å (4 O), In at 2.11 Å (5 O)", "from_the_defect_Å": 3.05, "in_the_perfect_film": "Zn at 1.95 Å (4 O), Zn at 1.96 Å (4 O), In at 2.17 Å (5 O), In at 2.47 Å (6 O)", "moved_from_there_Å": 0.25, "initial-state_shift_in_r²SCAN_eV": -0.4, "of_which_the_change_from_the_perfect_film_eV": -0.46, "shift_with_the_hole_eV": {"r²SCAN": -0.31, "LAK": -0.29, "HSE06": -0.34}}, {"line": "Zn 2p of atom 69", "is": "the nearest metal to an H on metal", "neighbours": "O at 1.91, 1.95 and 1.99 Å; H at 1.64 Å; nearest metal Zn at 2.62 Å", "from_the_defect_Å": 1.64, "in_the_perfect_film": "O at 1.87, 1.90, 1.92 and 2.11 Å; nearest metal Zn at 2.93 Å", "moved_from_there_Å": 0.69, "initial-state_shift_in_r²SCAN_eV": -0.04, "of_which_the_change_from_the_perfect_film_eV": 0.26, "shift_with_the_hole_eV": {"r²SCAN": -0.4, "LAK": -0.48, "HSE06": -0.45}}], "other_atoms_within_4_Å": {"columns": "the atom (and its neighbours), its distance from the defect in Å, its initial-state shift in r²SCAN, and the change in that from the perfect film, in eV", "rows": ["Zn 61 (3 O and 1 H, was 4 O) 1.65 0.47 0.35", "O 106 (In3Zn) 2.45 -0.23 -0.14", "O 105 (InZn2) 2.72 -0.58 -0.27", "O 147 (Zn4) 2.85 -0.42 -0.41", "O 108 (In2Zn2) 3.18 -0.11 -0.17", "O 129 (InZn2) 3.20 -0.07 -0.03", "O 139 (In2Zn2) 3.29 0.46 0.23", "In 23 (6 O) 3.33 -0.04 -0.02", "O 78 (In4) 3.35 -0.46 -0.02", "O 146 (InZn4) 3.49 0.00 0.21", "Zn 54 (4 O) 3.50 -0.12 -0.17", "O 142 (In2Zn2) 3.61 -0.27 -0.18", "In 9 (6 O) 3.61 0.00 0.11", "O 119 (In2Zn2) 3.67 0.28 -0.12", "Zn 48 (4 O) 3.70 -0.12 -0.15", "Zn 40 (4 O) 3.75 -0.07 -0.01", "Zn 62 (4 O) 3.90 0.22 0.03", "In 1 (6 O) 3.96 0.27 0.16", "Zn 43 (5 O) 3.96 -0.36 -0.04"]}, "initial-state_shifts_in_r²SCAN_of_the_cell's_90_O": {"mean_change_from_the_perfect_film_of_the_11_within_4_Å_eV": -0.12, "greatest_eV": {"here": 0.62, "at_the_same_sites_in_the_perfect_film": 0.54}, "number_over_+0.8_eV": {"here": 0, "at_the_same_sites_in_the_perfect_film": 0}}, "rough_addition_to_the_shifts_beside_the_defect_if_it_were_alone,_with_no_background_or_free_carriers,_as_a_point_charge_in_the_film's_calculated_static_permittivity_eV": -0.18, "mean_seconds_for_one_hole_on_16_vCPUs,_with_the_last_two_starting_from_r²SCAN's_orbitals": {"the start in PBEsol": 183, "r²SCAN": 394, "LAK": 420, "HSE06": 2012}, "run_times": ["r²SCAN ground state, with core levels and field gradients, in VASP, 2 runs (162 to 163 atoms): 533 to 1,143 s each on 16 vCPUs (AMD EPYC, Intel Xeon).", "single points with a core hole in r²SCAN, then LAK, then HSE06, in VASP, 2 runs (163 atoms): 2,295 to 3,726 s each on 16 vCPUs (AMD EPYC).", "LAK ground state, with core levels and field gradients, in VASP (163 atoms): 951 s on 16 vCPUs (AMD EPYC).", "HSE06 ground state, with core levels and field gradients, in VASP (163 atoms): 2,182 s on 16 vCPUs (AMD EPYC)."]}